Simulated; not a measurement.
{"formula": "CeCu3Cl8", "space_group": "C2/m", "property": "band gap", "method": {"name": "HSE06, without phonons or spin–orbit coupling", "program": "dft", "known_error": "In our tests HSE06 and r²SCAN disagreed on which magnets are half-metals, as on Co₂MnSi and Co₂FeSi, and we have no test of one spin's gap against measurement."}, "notes": ["HSE06 exaggerates a metal's splitting of the spins, and can make a half-metal of one that really has no such gap, or no moments.", "The calculation keeps the crystal's symmetry, so it could miss a gap that needs orbitals or charges to order, or atoms to pair.", "The remaining notes are on the crystal's structure and ground state.", "r²SCAN leaves the 4f electron of trivalent Ce at the Fermi level, which can make an insulator a metal. A partly filled 4f shell has several states in r²SCAN, and a calculation can end in one that is up to 0.1 eV per atom above the lowest. r²SCAN binds monovalent Cu in halides too weakly against divalent Cu and the metal, by 0.3 to 0.5 eV for each Cu atom in our tests against measurement. So it makes the real CuCl, CuBr and CuI unstable, and halides with less Cu too stable.", "Without a U, r²SCAN+rVV10 can turn an insulating oxide or halide with moments into a metal.", "r²SCAN+rVV10 can give a metal moments that are too large, or that the real one lacks, and can choose the wrong order."], "caution": "The crystal's structure or ground state is in some doubt; see the notes after the results.", "values": {"band_gap_eV": 0.0, "gap_of_one_spin_eV": 5.51, "sizes_of_the_largest_moments_within_atomic_spheres_μB": {"Ce": 0.97, "Cu": 0.49}}, "structure": {"cell": {"a": 12.831, "b": 7.098, "c": 7.038, "beta": 120.78}, "sites": [["Ce", "2a", 0, 0, 0], ["Cu", "2b", 0, 0.5, 0], ["Cu", "4f", 0.25, 0.25, 0.5], ["Cl", "4i", 0.2488, 0, 0.2567], ["Cl", "4i", 0.2474, 0, 0.7109], ["Cl", "8j", 0.0034, 0.277, 0.7492]], "relaxed_in": "r²SCAN+rVV10", "starting_structure": "a calculated one from the Alexandria database"}, "ground_state": {"method": "r²SCAN+rVV10", "program": "dft", "energy_above_hull_meV_per_atom": 84, "band_gap_eV": 0.0, "magnetic_order": "ferrimagnetic", "kind_of_order_is_decided_in_this_method": false}, "notes_on_the_results": {"notes": ["It is a half-metal in HSE06: the majority spin has a gap of 5.51 eV, with the Fermi level about 2.0 eV above the gap's lower edge.", "In r²SCAN+rVV10 it is a half-metal too.", "The remaining notes are on the crystal's structure and ground state.", "The magnetic order is undecided, since the lowest states are too close to rank with confidence."]}, "run_times": {"this_property": ["HSE06 single point with band energies, 2 runs (12 atoms, 60 k-points, bands at 10 k-points, spin-polarised): 35 min to 1.8 h each on 16 vCPUs (Intel Xeon).", "PBEsol+U single point, 2 runs (12 atoms, 2×2×2 k-mesh, spin-polarised): 19 s to 4.9 min each on 4 vCPUs (Intel Xeon).", "PBEsol+U search for the lowest filling of the orbitals (12 atoms, 2×2×2 k-mesh, spin-polarised, light settings): 1.7 min on 4 vCPUs (Intel Xeon).", "Together these used 39 vCPU-hours."]}}